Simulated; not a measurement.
{"formula": "FeZrTaO6", "space_group": "P4_2nm", "property": "band gap and magnetic moments under pressure", "method": {"name": "r²SCAN+U (U = 2.5 eV on Fe), from cells of slightly less and more volume with the shape and atoms relaxed, at 0 K", "program": "dft", "known_error": "In our tests of r²SCAN on nine mostly stiff crystals without moments, the gap's dE/d ln V was on average 1.0 eV from the measured one and its dE/dP 7 meV per GPa, though a soft crystal's error per GPa can be many times that, and those tests say nothing of a magnet's slopes."}, "notes": ["The slopes leave out spin–orbit coupling, which can change them.", "The remaining notes are on the crystal's structure and ground state.", "In our tests on oxides, the gap in r²SCAN with a U missed measured ones by 0.5 eV on average, and was about as often too wide as too narrow.", "r²SCAN+U can choose the wrong magnetic order, or give one to a crystal that really has none."], "values": {"gap_slope_with_pressure_meV_per_GPa": 18.8, "gap_slope_with_log_volume_eV": -4.01, "least_direct_gap_slope_with_log_volume_eV": -4.23, "log_moment_slope_with_log_volume": 0.07, "hydrostatic_bulk_modulus_GPa": 214}, "structure": {"cell": {"a": 4.749, "c": 9.354}, "sites": [["Fe", "2a", 0, 0, 0], ["Zr", "2a", 0, 0, 0.3316], ["Ta", "2a", 0, 0, 0.666], ["O", "4c", 0.1894, 0.1894, 0.8307], ["O", "4c", 0.1964, 0.1964, 0.5092], ["O", "4c", 0.2026, 0.2026, 0.1631]], "relaxed_in": "r²SCAN+U (U = 2.5 eV on Fe)", "starting_structure": "a calculated one from the Alexandria database"}, "ground_state": {"method": "r²SCAN+U", "program": "dft", "energy_above_hull_meV_per_atom": 41, "band_gap_eV": 2.57, "band_gap_with_spin_orbit_eV": 2.55, "magnetic_order": "antiferromagnetic"}, "notes_on_the_results": {"notes": ["With 2% less and more volume (steps of 0.02 in ln V), and the shape and atoms relaxed, in the same magnetic order, the pressure changes by +4.48 and −4.07 GPa, which is a bulk modulus of 214 GPa. Each 1% of volume changes a by 0.40% and c by 0.20%.", "The r²SCAN+U gap changes by +81 meV when squeezed and by −80 meV when stretched, so dE/d ln V is −4.01 eV and dE/dP is 18.8 meV per GPa.", "The least direct gap changes by +85 meV when squeezed and by −84 meV when stretched, so its dE/d ln V is −4.23 eV and its dE/dP is 19.8 meV per GPa.", "The integral of the spin density's size, which is 0.55 μB per atom, changes by −0.14% when squeezed and by +0.13% when stretched, so d ln m/d ln V is 0.07."]}, "run_times": {"this_property": ["r²SCAN+U relaxation in a fixed cell, 7 runs (36 atoms, 90 k-points, spin-polarised): from 68 s (3 steps) to 6.4 min (5 steps) on 16 vCPUs, summing to 32 min.", "r²SCAN+U single point with band energies, 3 runs (36 atoms, 90 k-points, spin-polarised): from 3.0 min (bands at 69 k-points) to 4.7 min (bands at 81 k-points) on 16 vCPUs (Intel Xeon), summing to 12 min.", "Together these used 12 vCPU-hours."]}}